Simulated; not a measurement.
{"formula": "C17H13F3N2O3S", "space_group": "P-1", "property": "Bader charges", "method": {"name": "r²SCAN+rVV10, with Bader's analysis of an all-electron density by linearised augmented plane waves (LAPW), on the structure that was relaxed by PAW", "program": "dft", "known_error": "We give no figure for the error by LAPW, which is used since the crystal has a C–C bond under 1.3 Å. How the electrons of a short C–C bond, triple or double, are divided between its two carbons is sensitive to the method and the basis, so those carbons' own charges are less sure than an element's mean."}, "notes": ["Sites are numbered by element in the order of the structure's list, and are given only where an element's atoms differ by 0.05 e or more.", "A Bader charge is not an oxidation state: in a salt it's usually smaller, and in an alloy it also counts how the atoms share the space.", "Our own script averages the atoms' charges, and gives any maximum of the density on a bond between two like atoms of a non-metal or metalloid to those atoms.", "The remaining notes are on the crystal's structure and ground state.", "In a crystal of molecules, the gap in r²SCAN+rVV10 was typically 35 to 45% narrower than by G₀W₀ in our tests."], "structure": {"cell": {"a": 7.469, "b": 10.021, "c": 11.788, "alpha": 81.02, "beta": 79.85, "gamma": 74.89}, "sites": [["C", "2i", 0.0541, 0.3786, 0.3512], ["C", "2i", 0.0629, 0.3078, 0.4636], ["C", "2i", 0.0618, 0.7749, 0.4834], ["C", "2i", 0.0557, 0.0222, 0.8059], ["C", "2i", 0.0725, 0.8865, 0.8729], ["C", "2i", 0.0707, 0.7777, 0.9327], ["C", "2i", 0.1498, 0.8983, 0.1913], ["C", "2i", 0.1595, 0.8503, 0.43], ["C", "2i", 0.1832, 0.4566, 0.3037], ["C", "2i", 0.2017, 0.3169, 0.5268], ["C", "2i", 0.2635, 0.9409, 0.3641], ["C", "2i", 0.3215, 0.4641, 0.3662], ["C", "2i", 0.3307, 0.3939, 0.4776], ["C", "2i", 0.3426, 0.062, 0.1822], ["C", "2i", 0.3815, 0.4047, 0.9206], ["C", "2i", 0.4452, 0.1263, 0.2329], ["C", "2i", 0.457, 0.0872, 0.3501], ["H", "2i", 0.0543, 0.6267, 0.697], ["H", "2i", 0.0663, 0.6839, 0.9887], ["H", "2i", 0.1221, 0.0138, 0.7158], ["H", "2i", 0.126, 0.0845, 0.8431], ["H", "2i", 0.1611, 0.7939, 0.2367], ["H", "2i", 0.174, 0.5129, 0.218], ["H", "2i", 0.2187, 0.8915, 0.1022], ["H", "2i", 0.2064, 0.2643, 0.6141], ["H", "2i", 0.3303, 0.0807, 0.0906], ["H", "2i", 0.4205, 0.5266, 0.3287], ["H", "2i", 0.4372, 0.3987, 0.5274], ["H", "2i", 0.4585, 0.8719, 0.6045], ["H", "2i", 0.5178, 0.2005, 0.1814], ["O", "2i", 0.1326, 0.3345, 0.8288], ["O", "2i", 0.3718, 0.1492, 0.9158], ["O", "2i", 0.4576, 0.2844, 0.7326], ["N", "2i", 0.2537, 0.9697, 0.2472], ["N", "2i", 0.3662, 0.9972, 0.4148], ["S", "2i", 0.329, 0.2794, 0.8401], ["F", "2i", 0.2662, 0.4177, 0.0215], ["F", "2i", 0.362, 0.5301, 0.8588], ["F", "2i", 0.4419, 0.6376, 0.0553]], "relaxed_in": "r²SCAN+rVV10", "starting_structure": "a measured one from the Crystallography Open Database"}, "values": {"mean_charges_e": {"C": 0.23, "H": 0.09, "O": -1.4, "N": -1.24, "S": 3.53, "F": -0.68}, "charges_of_unlike_sites_e": {"C1": 0.0, "C2": 0.09, "C3": -0.29, "C4": 0.11, "C5": -0.4, "C6": 0.02, "C7": 0.36, "C8": 0.03, "C9": 0.0, "C10": 0.0, "C11": 1.16, "C12": -0.03, "C13": -0.01, "C14": 0.53, "C15": 1.77, "C16": 0.04, "C17": 0.6, "H1": 0.06, "H2": 0.2, "H3": 0.03, "H4": 0.1, "H5": 0.08, "H6": 0.07, "H7": 0.08, "H8": 0.07, "H9": 0.19, "H10": 0.08, "H11": 0.06, "H12": 0.1, "H13": 0.1, "N1": -1.28, "N2": -1.2}, "mean_basin_volumes_Å3": {"C": 11.0, "H": 6.4, "O": 17.8, "N": 13.3, "S": 4.7, "F": 15.4}}, "ground_state": {"method": "r²SCAN+rVV10", "program": "dft", "energy_above_hull_meV_per_atom": 394, "magnetic_order": "none"}, "notes_on_the_results": {"notes": ["The basins leave out 4% of the cell, where the density is under 0.001 electrons per bohr³.", "The remaining notes are on the crystal's structure and ground state.", "Its volume ends 5% smaller than in the measured structure from which it began. The calculation leaves out thermal and zero-point expansion."]}, "run_times": {"this_property": ["r²SCAN+rVV10 all-electron LAPW single point with Bader charges (78 atoms, 60 k-points): 17 min on 16 vCPUs (Intel Xeon)."]}}